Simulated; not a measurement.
{"formula": "BaPt2S3", "space_group": "P4_12_12", "property": "surface energy and band edges", "of": {"face": "(0 0 1)", "termination": "half a plane of Pt, with BaS3 at 1.55 Å beneath it as cut"}, "method": {"name": "r²SCAN on a slab", "program": "dft"}, "notes": ["The cut leaves half of one plane on each side, and a face that ends in a whole plane can have very different values.", "The cut breaks 8.6 Pt–S (2.30 to 2.35 Å) and 4.3 Ba–S (3.19 Å) bonds per nm², for the two new faces together.", "The slab is bare and stoichiometric. A learned potential (PET-OMat) chose its cut and starting positions, from which r²SCAN relaxed it.", "The values leave out spin–orbit coupling.", "The remaining notes are on the crystal's structure and ground state.", "The gap in r²SCAN is typically 20 to 30% too narrow, by our tests."], "caution": "Some of these results are doubtful; see the notes after them.", "structure": {"cell": {"a": 6.815, "c": 12.387}, "sites": [["Ba", "4a", 0.1768, 0.1768, 0], ["Pt", "8b", 0.0062, 0.25, 0.3749], ["S", "4a", 0.7444, 0.7444, 0], ["S", "8b", 0.165, 0.256, 0.7461]], "relaxed_in": "r²SCAN", "starting_structure": "a measured one from the Crystallography Open Database", "slab": {"atoms": 48, "thickness_A": 12.4, "surface_cell": {"a": 6.82, "b": 13.63, "gamma": 90.0}}}, "values": {"surface_energy_J_per_m2": null, "ionisation_energy_eV": null, "electron_affinity_eV": null}, "ground_state": {"method": "r²SCAN", "program": "dft", "energy_above_hull_meV_per_atom": 0, "magnetic_order": "none"}, "notes_on_the_results": {"notes": ["More than 3.5 Å below the face, neighbouring atoms move 1.1 Å against each other as the slab relaxes, so it may no longer be a piece of this crystal. So its figures are unreliable, and none is given as a value."], "on_the_method": {"known_error": "None applies, since it gives no value."}}, "run_times": {"this_property": ["The learned potential PET-OMat, first guess at the structure, which DFT may not use (24 atoms): 9 s on 4 vCPUs (AMD EPYC).", "The learned potential PET-OMat, screening and relaxations of candidate slabs, 3 runs (at most 128 atoms): from 68 s (1 face) to 8.0 min (12 faces) on 16 vCPUs (Intel Xeon), summing to 11 min.", "r²SCAN single point, 27 runs: from 17 s (24 atoms, 9 k-points, cell with vacuum) to 9.3 min (144 atoms, 16 k-points, cell with vacuum) on 16 vCPUs (AMD EPYC), summing to 47 min.", "r²SCAN single point, 3 runs (24 atoms): from 31 s (75 k-points) to 36 s (30 k-points) on 4 vCPUs (AMD EPYC), summing to 1.7 min.", "r²SCAN relaxation in a fixed cell, 13 runs (cell with vacuum): from 49 s (24 atoms, 9 k-points, 11 steps) to 4.2 min (72 atoms, 18 k-points, 8 steps) on 16 vCPUs, summing to 24 min.", "r²SCAN single point with band energies, 4 runs (cell with vacuum): from 3.5 min (48 atoms, 64 k-points, bands at 20 k-points) to 4.9 min (72 atoms, 40 k-points, bands at 14 k-points) on 16 vCPUs (AMD EPYC), summing to 16 min.", "r²SCAN single point with band energies, 2 runs (24 atoms, bands at 1 k-point): 18 s (18 k-points) and 21 s (32 k-points) on 4 vCPUs (AMD EPYC).", "HSE06 single point with band energies (24 atoms, 32 k-points, bands at 3 k-points): 64 s on 32 vCPUs (AMD EPYC).", "HSE06 single point, 4 runs (cell with vacuum): from 60 s (24 atoms, 9 k-points) to 4.2 min (48 atoms, 6 k-points) on 16 vCPUs (AMD EPYC), summing to 12 min.", "Together these used 30 vCPU-hours.", "These runs were for 8 cuts of its faces together."]}}